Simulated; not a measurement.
{"formula": "InAl7N8", "space_group": "Cm", "property": "point defect", "of": {"defect": "interstitial H"}, "method": {"name": "HSE06 supercell at one k-point, with the atoms relaxed from where r²SCAN left them after a search in PBEsol, and corrected for its size, with r²SCAN's changes of energy in a larger supercell of 128 atoms", "program": "VASP 6.6.1, with our DFT code for the band gap and the permittivities, and pydefect 0.10.1 for the correction", "known_error": "Hydrogen's levels were 0.09 eV from measured ones on average in eight semiconductors, though in wide gaps it came out deep where a shallow state is also seen; those tests had no larger supercell and no relaxation in the hybrid."}, "notes": ["Charges from +1 to −1 were calculated, in a supercell of 64 atoms whose images lie 9.8 Å apart. There, at one mean-value k-point, away from Γ, VASP relaxed 39 defect structures with PBEsol, and then, with r²SCAN, the best at each charge that the defect held. A relaxation stops, often at its first step in the second functional, once it is predicted to gain under 4 meV more in the first or 8 meV in the second, and that gain is counted. One that runs out of steps may have up to 50 meV left. The size correction (after Kumagai and Oba) uses a static permittivity of 8.2 to 9.5 by axis.", "Only its likeliest places were calculated, so a lower one may have been missed. Only the nearest neighbours are listed, so longer bonds may be left out.", "The remaining notes are on the crystal's structure and ground state.", "The gap in r²SCAN is typically 20 to 30% too narrow, by our tests."], "caution": "Some of these results are doubtful; see the notes after them.", "values": {"host_band_gap_eV": 4.55, "stable_charges": [1, -1], "transition_levels": [{"charges": "+1/-1", "above_valence_band_eV": 3.22, "below_conduction_band_eV": 1.33}]}, "structure": {"cell": {"a": 10.17, "b": 6.314, "c": 7.463, "beta": 132.77}, "sites": [["In", "2a", 0, 0, 0], ["Al", "2a", 0.0872, 0, 0.6678], ["Al", "2a", 0.5007, 0, 0.0077], ["Al", "2a", 0.5767, 0, 0.6676], ["Al", "4b", 0.2497, 0.2528, 0.5039], ["Al", "4b", 0.3372, 0.2498, 0.1753], ["N", "2a", 0.2086, 0, 0.0022], ["N", "2a", 0.277, 0, 0.6696], ["N", "2a", 0.6919, 0, 0.0059], ["N", "2a", 0.7505, 0, 0.6437], ["N", "4b", 0.0273, 0.2674, 0.1858], ["N", "4b", 0.4389, 0.2528, 0.5055]], "relaxed_in": "r²SCAN", "starting_structure": "an ordered model of a disordered alloy, made by putting other elements into a structure from the Materials Project or the Crystallography Open Database and relaxing it with the learned potential PET-OMat"}, "ground_state": {"method": "r²SCAN", "program": "our DFT code", "energy_above_hull_meV_per_atom": 46, "magnetic_order": "none"}, "notes_on_the_results": {"notes": ["VASP then relaxed the perfect cell and four of the defect's structures in HSE06, on the same lattice. The perfect cell's atoms moved by up to 0.01 Å, which gained 0.01 eV, and the defect's structures were given the same moves beforehand. The valence-band top is the perfect cell's highest level, moved by r²SCAN's step from its k-point to the true top. The gap of 4.55 eV is HSE06's by our DFT code on r²SCAN's structure, plus the 0.02 eV by which relaxing widened it at the cell's k-point.", "With r²SCAN, VASP also relaxed the states that are stable or nearly so in a larger supercell, of 128 atoms whose images lie 12.0 Å apart, and corrected them likewise. That changed their energies by +0.01 eV at +1, −0.01 eV at 0 and +0.02 eV at −1. HSE06 wasn't run in that cell, and its energies at those charges are given the same changes.", "As the Fermi level rises through the gap, the defect's charge goes from +1 to −1. (+1/−1) lies 3.22 eV above the valence-band top and 1.33 eV below the conduction-band bottom. It takes more than one electron at once (negative U), and there the charge 0 lies 1.27 eV higher.", "Counting from the valence-band top, the study from r²SCAN's energies, in HSE06's gap of 4.53 eV on r²SCAN's structure, has (+1/−1) at 3.22 eV.", "At a charge of +1, it has 1 N at 1.02 Å, and one Al atom has moved 0.9 Å away from it. At a charge of −1, it has 3 Al at 1.78 Å.", "The defect's own relaxation in HSE06 gained 0.01 eV at +1, 0.00 eV at 0 and 0.01 eV at −1.", "From H₂ gas at 1000 K and 1 bar, whatever else that would form, H⁺ costs −0.94 eV with the Fermi level at the valence-band top.", "HSE06 often makes so wide a gap too narrow, by a few tenths of an eV or, in the widest, by over 2 eV, so levels may lie further from one edge or both than is given, and one just inside the true gap may be missed."]}, "run_times": {"this_property": ["Our DFT code, r²SCAN single point (16 atoms, 63 k-points): 10 s on 4 vCPUs (AMD EPYC).", "Our DFT code, HSE06 single point (16 atoms, 32 k-points): 27 s on 16 vCPUs (AMD EPYC).", "Our DFT code, r²SCAN single point with band energies (16 atoms, 108 k-points, bands at 4 k-points): 10 s on 4 vCPUs (AMD EPYC).", "Our DFT code, r²SCAN DFPT Γ-point phonons, permittivity and Born charges with their ground state (16 atoms, 63 k-points, 63-point k-mesh for the density and further k-points of its own for the field's response): 34 s on 16 vCPUs (Intel Xeon).", "pydefect, finite-size charge corrections, 45 runs: 2 to 3 s each on 4 vCPUs, summing to 1.8 min.", "Its runs, timed or not, include those on the perfect crystal, and the semilocal search for the defect's structures."]}}